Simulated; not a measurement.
{"formula": "DyBi2O4Br", "space_group": "P4/mmm", "property": "lattice thermal conductivity", "of": {"temperature_K": 300}, "method": {"name": "the phonons' Boltzmann equation with three-phonon, four-phonon and isotope scattering, and wave-like tunnelling between branches, on forces from r²SCAN", "program": "Our DFT code, phono3py 4.13 and FourPhonon 1.3, with our own scripts for the force constants", "known_error": "In our test of r²SCAN near 300 K on 44 crystals that are bonded in three dimensions, it lay typically 13% above single crystals' measured values and 50% above polycrystals', and one in ten was off by a factor of 2."}, "notes": ["The conductivity is a mean over directions, for the perfect lattice as it is at 0 K, whether or not that survives to this temperature.", "The force constants were fitted to the forces in 90 randomly displaced supercells, with Born charges found by perturbation theory in our DFT code with r²SCAN.", "The strongest bonds set the cubic forces' share, which says little of a loosely held atom.", "The carriers' medians are weighted by the heat that each mode carries, and that of the free path needn't be the product of the other two. These medians follow whichever modes still carry the heat, so more scattering can raise them.", "The carriers' speed along a direction is only its part that way, and the figures that name no direction are of the mean.", "Branches are counted from the lowest at each wavevector.", "The phonons' mesh has 1,125 wavevectors, and a listed mode's share of the heat is that of all its equivalent wavevectors together. The modes nearest Γ also stand for the longer waves that the mesh misses, so their shares, and those of the lowest frequencies, depend on the mesh.", "Tunnelling between branches is in the conductivity, and is left out of the shares of the heat and of the medians.", "The 4f levels of Dy, which scatter phonons and hold heat in a real crystal, are left out.", "Wavevectors q are in the reciprocal axes of the conventional cell.", "The vibrations are calculated without spin–orbit coupling, which can shift them with such heavy atoms.", "Our tests of these vibrations against measurement had no crystal with a partly filled 4f shell in the core.", "The remaining notes are on the crystal's structure and ground state.", "Dy is calculated as trivalent, with its 4f electrons held in the core, so their moment and levels are left out. Its PAW file is pslibrary's, regenerated with an added f projector that was set by agreement with VASP.", "The gap in r²SCAN is typically 20 to 30% too narrow, by our tests.", "With spin–orbit coupling a gap in r²SCAN is usually too narrow, so it needn't be nearer the real one than the gap without.", "The ground state's values with spin–orbit coupling are our DFT code's without it, plus the changes that VASP finds in r²SCAN, since our DFT code can't add it with our PAW files that hold 4f electrons in the core."], "caution": "Some of these results are doubtful; see the notes after them.", "structure": {"cell": {"a": 3.876, "c": 9.256}, "sites": [["Dy", "1a", 0, 0, 0], ["Bi", "2h", 0.5, 0.5, 0.2677], ["O", "4i", 0, 0.5, 0.1485], ["Br", "1b", 0, 0, 0.5]], "relaxed_in": "r²SCAN", "starting_structure": "a measured one from the Crystallography Open Database"}, "values": {"conductivity_W_per_m_K": 7.0, "conductivity_by_axis_W_per_m_K": {"a": 9.8, "b": 9.8, "c": 1.5}, "isotopically_pure_conductivity_W_per_m_K": 7.1, "conductivity_in_100_nm_grains_W_per_m_K": 4.9, "conductivity_by_axis_within_one_100_nm_grain_W_per_m_K": {"a": 6.9, "b": 6.9, "c": 0.84}, "frequency_below_which_heat_is_carried_in_100_nm_grains_cm-1": {"50%": 70, "90%": 317}, "percent_of_heat_by_the_lowest_three_branches_in_100_nm_grains": 55, "lattice_thermal_diffusivity_mm2_per_s": 3.4, "isochoric_heat_capacity_MJ_per_m3_K": 2.04, "heat_carriers": {"median_free_path_nm": 42, "median_speed_km_per_s": 2.1, "median_lifetime_ps": 19, "percent_of_heat_capacity_that_carries_half_the_heat": 2.3}, "heat_carriers_along_the_best_direction": {"median_speed_km_per_s": 1.9, "median_lifetime_ps": 18, "percent_of_heat_capacity_that_carries_half_the_heat": 1.5}, "heat_carriers_along_the_worst_direction": {"median_speed_km_per_s": 1.5, "median_lifetime_ps": 47, "percent_of_heat_capacity_that_carries_half_the_heat": 0.13}, "frequency_below_which_heat_is_carried_cm-1": {"50%": 57, "90%": 283}, "percent_of_heat_by_frequency_cm-1": {"0 to 50": 47, "50 to 100": 33, "100 to 150": 7, "150 to 200": 1, "200 to 250": 0, "250 to 300": 3, "300 to 350": 5, "over 350": 4}, "percent_of_heat_by_branch": {"1": 19, "2": 27, "3": 21, "4": 4, "5": 4, "6": 3, "7 to 24": 23}, "modes_that_carry_the_most_heat": [{"branch": 2, "at": "q = (1/15, 0, 0)", "equivalent_wavevectors": 4, "frequency_cm-1": 18, "speed_km_per_s": 3.0, "lifetime_ps": 120, "percent_of_heat": 2.9}, {"branch": 3, "at": "q = (1/15, 0, 0)", "equivalent_wavevectors": 4, "frequency_cm-1": 26, "speed_km_per_s": 4.4, "lifetime_ps": 57, "percent_of_heat": 2.8}, {"branch": 3, "at": "q = (1/15, 1/15, 1/5)", "equivalent_wavevectors": 8, "frequency_cm-1": 42, "speed_km_per_s": 4.1, "lifetime_ps": 31, "percent_of_heat": 2.3}, {"branch": 1, "at": "q = (1/15, 0, 1/5)", "equivalent_wavevectors": 8, "frequency_cm-1": 20, "speed_km_per_s": 2.0, "lifetime_ps": 100, "percent_of_heat": 2.1}, {"branch": 2, "at": "q = (2/15, 1/15, 1/5)", "equivalent_wavevectors": 16, "frequency_cm-1": 33, "speed_km_per_s": 2.5, "lifetime_ps": 40, "percent_of_heat": 1.9}, {"branch": 3, "at": "q = (1/15, 0, 1/5)", "equivalent_wavevectors": 8, "frequency_cm-1": 30, "speed_km_per_s": 3.4, "lifetime_ps": 31, "percent_of_heat": 1.8}, {"branch": 3, "at": "q = (1/15, 1/15, 0)", "equivalent_wavevectors": 4, "frequency_cm-1": 40, "speed_km_per_s": 4.5, "lifetime_ps": 38, "percent_of_heat": 1.7}, {"branch": 3, "at": "q = (2/15, 1/15, 1/5)", "equivalent_wavevectors": 16, "frequency_cm-1": 58, "speed_km_per_s": 3.5, "lifetime_ps": 18, "percent_of_heat": 1.7}], "heat_capacity_weighted_anharmonic_linewidth_percent_of_frequency": 2.7, "cubic_forces_at_classical_thermal_displacements_percent_of_harmonic": 15, "four_phonon_percent_of_heat_carrying_phonons_scattering": 10, "tunnelling_percent_of_conductivity": 3}, "ground_state": {"method": "r²SCAN", "program": "our DFT code", "energy_above_hull_meV_per_atom": 0, "magnetic_order_without_4f_moments": "none"}, "notes_on_the_results": {"notes": ["The conductivity would be 16% higher without four-phonon scattering, and unchanged in the relaxation-time approximation.", "Our own correction for the longest sound waves, which phono3py's mesh samples poorly, gives 7% of the conductivity.", "The grains' walls are taken to scatter every phonon. The conductivity in grains includes 0.22 W/(m K) of tunnelling, which was calculated again with the walls' scattering added to the modes' widths. The values by axis within one grain include tunnelling.", "Tunnelling isn't calculated again for the mean values without four-phonon scattering and with one isotope of each element, but is held at 0.22 W/(m K).", "By the fitted force constants, the lowest optical mode at Γ is 59 cm⁻¹, moving the atoms mostly perpendicular to c, with 96% of its kinetic energy on Bi; and the lowest mode of the waves that double the cell, at Z, is 23 cm⁻¹, moving the atoms mostly perpendicular to c, with 67% of its kinetic energy on Bi and 24% on Dy. Under 40 cm⁻¹ the fit can be off by tens of cm⁻¹, and can hide a weak instability. A mode can be low because its atoms are heavy, so these shares needn't show which atom is held most loosely.", "A separate calculation of its harmonic spectrum, by frozen waves, found no imaginary mode at its own wavevectors.", "The remaining notes are on the crystal's structure and ground state.", "The ground state's band edges weren't searched for again with spin–orbit coupling, so its gap with that may be too wide."]}, "run_times": {"this_property": ["Drawing of randomly displaced supercells: 2 s on 4 vCPUs (AMD EPYC).", "Our DFT code, r²SCAN single point, 64 runs: from 13 s (24 atoms, 12 k-points) to 34 s (40 atoms, 2×2×2 k-mesh) on 4 vCPUs (AMD EPYC), summing to 25 min.", "Our DFT code, r²SCAN single point, 30 runs: from 8 s (40 atoms, 10 k-points) to 22 s (40 atoms, 3×3×3 k-mesh) on 16 vCPUs (AMD EPYC), summing to 6.0 min.", "Our DFT code, r²SCAN DFPT permittivity and Born charges with their ground state (8 atoms, 100 k-points, 400-point k-mesh for the field's response in a reduced basis, 1,176-point k-mesh for the sum of the electric susceptibility): 2.1 min on 4 vCPUs (AMD EPYC).", "phono3py and FourPhonon, phonon Boltzmann transport with three-phonon scattering and randomly sampled four-phonon processes, after a fit of force constants to given forces (8 atoms, 1,125 three-phonon q-points): 2.4 min on 16 vCPUs (AMD EPYC).", "Together these used 4.0 vCPU-hours."]}}